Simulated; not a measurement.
{"material": "Gd₃Si₅ on ZnTe(001)", "family": "semiconductors under one contact", "design": {"semiconductor": "ZnTe", "face": "(001)", "contact": "Gd3Si5"}, "name": "Gd₃Si₅ on ZnTe(001)", "semiconductor": "ZnTe", "semiconductor_face": "(001)", "contact": "Gd3Si5", "contact_structure": "AlB₂ type with ordered vacancies", "contact_space_group": "P-62m", "spin": "none, so any magnetic order is left out", "terminating_element": null, "segregated_element": null, "method": "Periodic cells of alternating semiconductor and contact, each with two interfaces and its own orientation of the contact, which takes the strain. The learned potential PET-MAD chose each cell's endings and arrangement. Our DFT code then relaxed all but the semiconductor's middle in r²SCAN (PAW, 480 eV). A barrier joins r²SCAN's Fermi level to the bulk's HSE06 band edges through the electrostatic potential in that middle, with spin–orbit coupling in the valence edge. It and the interface energy are means of the cell's two interfaces. The interface energy is against the bulk semiconductor and the strained contact, whose strain energy is the learned potential's, at the chemical potentials given, which are in the middle of any range that is left free, and against the pure element for any added atoms. That with no reservoir has each cell at the potentials that favour it least, of those that the two crystals allow. A relaxation has settled once its forces are under 0.12 eV/Å and the next step promises under 0.03 eV, or once they are under 0.35 eV/Å and two steps have gained under 0.03 eV.", "check_against_measurements": {"summary": "The calculated electron barriers were compared with 84 published values, for cleanly laid metals and a few silicides on 16 semiconductors, and their difference between two semiconductors under one contact was 0.42 eV off (root mean square), or 0.38 eV without two partly finished cases. Diamond, SiC, GaN and ZnO were then set aside, as their barriers had been 0.6 to 1.2 eV off in separate checks of changing the contact, and on the other eleven it was 0.30 eV off, against 0.58 eV for predicting none, with barriers that were 0.16 eV too low on average, and nearly 0.4 eV on ZnS, ZnTe and CdTe. The difference between two contacts on one III–V crystal was worse than predicting none, and so was that between two nitrides or other such compounds on Si or Ge. On Ge, counting a later comparison, six of the seven contacts that were calculated under 0.35 eV measure 0.49 to 0.60. The ordered alloys, InAs, GaSb, AlSb, AlP, BP, BAs, BeTe, CdSe, the polar faces of CdS, compound contacts on any of these but Si and Ge, hole barriers, interface energies and the effect of changing the face are unchecked.", "properties": {"electron barrier": {"bar": "missed, with an error in a change of 0.42 eV, against a bar of 0.40 and 1.50 for predicting no change, once two partly finished cases are counted", "least_change_taken_as_resolved": "0.45 eV"}}, "failed": {"a barrier's change between two contacts on one III–V crystal": "an error in a change of 0.22 eV, against a bar of 0.40 and 0.17 for predicting no change", "a barrier's change between two nitrides or other such compounds on Si or Ge": "an error in a change of 0.36 eV, against a bar of 0.40 and 0.26 for predicting no change"}}, "notes": ["the 4f electrons of Gd are held in the core, as for a trivalent atom", "every interface is clean and at 0 K; the search lets the outer 3 to 4 Å of each crystal mix, which for a reactive metal can take up most or all of the contact, as that may be only 11 Å thick", "the search is short and can miss the lowest arrangement, and the barriers have no image lowering or band bending", "the k-mesh is shifted to leave out the zone's centre, so states at a band's very edge aren't sampled; a negative barrier means that the Fermi level lies in the band, and its size is rough", "VASP supplied the band edges' small steps from the k-mesh to the true extrema, and the spin–orbit shift", "the learned potential was given Y in place of Gd"], "caution": "Some of these results are doubtful; see the notes after them.", "electron_barrier_eV": 1.28, "hole_barrier_eV": 0.68, "hse06_band_gap_eV": 1.96, "interface_energy_J_per_m2": -0.01, "interface_energy_with_no_reservoir_J_per_m2": 0.68, "values_are": "means over the cells", "cells_without_a_result": 0, "barrier_standard_error_eV": 0.15, "barrier_standard_error_is": "from the difference between a cell's two interfaces", "chemical_potentials_against_the_elements_eV": {"Zn": -0.57, "Te": -0.57, "Gd": -0.98, "Si": -0.59}, "cells": [{"contact_face": "(10-10)", "contact_strains_percent": [3.4, -3.2], "area_angstrom2": 112.2, "formula": "Gd37Si51Te54Zn48", "electron_barrier_eV": 1.28, "hole_barrier_eV": 0.68, "interface_energy_J_per_m2": -0.01, "rough_electron_barriers_at_the_semiconductors_upper_and_lower_faces_from_the_field_in_its_middle_eV": [1.12, 1.43], "k_mesh": [4, 2, 1], "largest_force_eV_per_angstrom": 0.107, "relaxation_settled": true, "thickest_mixed_layer_angstrom": 1.9, "contact_atoms": 88, "contact_atoms_over_3.6_angstrom_from_the_semiconductors": 72, "structure_from_the_learned_potential": {"lattice_angstrom": [[8.647, 0.0, 0.0], [0.0, 12.971, 0.0], [-4.312, -0.165, 43.707]], "species": ["Si", "Si", "Gd", "Gd", "Si", "Si", "Si", "Si", "Gd", "Gd", "Si", "Si", "Gd", "Gd", "Gd", "Gd", "Zn", "Si", "Si", "Te", "Te", "Gd", "Te", "Te", "Te", "Te", "Zn", "Zn", "Zn", "Zn", "Zn", "Te", "Te", "Te", "Te", "Te", "Te", "Zn", "Zn", "Zn", "Zn", "Zn", "Zn", "Te", "Te", "Te", "Te", "Te", "Te", "Zn", "Zn", "Zn", "Zn", "Zn", "Zn", "Te", "Te", "Te", "Te", "Te", "Te", "Zn", "Zn", "Zn", "Zn", "Zn", "Zn", "Te", "Te", "Te", "Te", "Te", "Te", "Zn", "Zn", "Zn", "Zn", "Zn", "Zn", "Te", "Te", "Te", "Te", "Te", "Te", "Zn", "Zn", "Zn", "Zn", "Zn", "Zn", "Te", "Te", "Te", "Te", "Te", "Te", "Zn", "Zn", "Zn", "Zn", "Zn", "Zn", "Te", "Te", "Te", "Te", "Te", "Te", "Zn", "Zn", "Zn", "Zn", "Zn", "Zn", "Te", "Te", "Te", "Te", "Te", "Te", "Si", "Gd", "Gd", "Gd", "Gd", "Si", "Si", "Si", "Si", "Si", "Si", "Si", "Si", "Gd", "Gd", "Gd", "Gd", "Gd", "Gd", "Gd", "Gd", "Si", "Si", "Si", "Si", "Si", "Si", "Si", "Si", "Gd", "Gd", "Gd", "Gd", "Si", "Si", "Si", "Si", "Si", "Si", "Si", "Si", "Si", "Si", "Si", "Si", "Gd", "Gd", "Gd", "Gd", "Gd", "Gd", "Gd", "Gd", "Si", "Si", "Si", "Si", "Si", "Si", "Si", "Si", "Gd", "Gd", "Gd", "Gd", "Si", "Si", "Si", "Si"], "cartesian_positions_angstrom": [[4.286, 10.966, -17.054], [8.632, 4.58, -17.013], [2.076, 6.614, -17.049], [6.544, 6.611, -17.034], [4.315, 4.624, -16.97], [8.626, 11.075, -16.907], [0.011, 2.272, -16.892], [8.626, 8.722, -16.882], [6.447, 0.121, -16.85], [2.16, 0.122, -16.844], [4.312, 8.572, -16.799], [4.311, 2.221, -16.675], [6.481, 9.789, -15.112], [2.13, 9.708, -15.108], [2.096, 3.598, -15.08], [6.534, 3.476, -15.065], [4.307, 6.336, -15.053], [4.291, 12.12, -14.974], [8.614, 0.878, -14.945], [6.63, 6.609, -13.909], [1.992, 6.619, -13.898], [2.256, 0.254, -13.09], [4.311, 2.56, -13.053], [0.095, 10.86, -12.964], [0.053, 2.586, -12.925], [4.281, 10.486, -12.858], [5.462, 6.495, -11.396], [6.59, 10.789, -11.292], [6.305, 2.365, -11.315], [3.06, 6.261, -11.322], [1.912, 10.614, -10.981], [2.192, 4.126, -10.04], [2.174, 0.044, -10.014], [6.477, 0.086, -9.999], [6.476, 8.601, -9.921], [6.518, 4.475, -9.87], [2.154, 8.389, -9.833], [4.254, 4.301, -8.449], [0.147, 4.376, -8.464], [0.003, 0.052, -8.423], [4.32, 0.012, -8.412], [4.332, 8.651, -8.345], [8.618, 8.61, -8.341], [4.327, 2.153, -6.88], [4.326, 6.461, -6.865], [4.323, 10.833, -6.883], [0.004, 2.194, -6.899], [-0.003, 6.464, -6.84], [8.646, 10.838, -6.909], [6.486, 10.809, -5.35], [6.486, 2.162, -5.35], [6.486, 6.486, -5.35], [2.162, 10.809, -5.35], [2.162, 2.162, -5.35], [2.162, 6.486, -5.35], [6.486, 12.971, -3.822], [6.486, 4.324, -3.822], [6.486, 8.647, -3.822], [2.162, 12.971, -3.822], [2.162, 4.324, -3.822], [2.162, 8.647, -3.822], [0.0, 8.647, -2.293], [0.0, 0.0, -2.293], [0.0, 4.324, -2.293], [4.324, 8.647, -2.293], [4.324, 0.0, -2.293], [4.324, 4.324, -2.293], [0.0, 10.809, -0.764], [0.0, 2.162, -0.764], [0.0, 6.486, -0.764], [4.324, 10.809, -0.764], [4.324, 2.162, -0.764], [4.324, 6.486, -0.764], [2.162, 6.486, 0.764], [2.162, 10.809, 0.764], [2.162, 2.162, 0.764], [6.486, 6.486, 0.764], [6.486, 10.809, 0.764], [6.486, 2.162, 0.764], [2.162, 8.647, 2.293], [2.162, 12.971, 2.293], [2.162, 4.324, 2.293], [6.486, 8.647, 2.293], [6.486, 12.971, 2.293], [6.486, 4.324, 2.293], [4.324, 4.324, 3.822], [4.324, 8.647, 3.822], [4.324, 0.0, 3.822], [8.647, 4.324, 3.822], [8.647, 8.647, 3.822], [8.647, 0.0, 3.822], [4.324, 6.486, 5.35], [4.324, 10.809, 5.35], [4.324, 2.162, 5.35], [8.647, 6.486, 5.35], [8.647, 10.809, 5.35], [8.647, 2.162, 5.35], [6.485, 2.133, 6.88], [6.486, 6.482, 6.844], [6.485, 10.839, 6.88], [2.162, 2.148, 6.884], [2.162, 6.481, 6.853], [2.162, 10.825, 6.883], [6.482, 8.641, 8.356], [2.159, 8.635, 8.372], [6.484, 4.324, 8.364], [2.159, 4.332, 8.383], [2.158, 0.001, 8.467], [6.482, 0.001, 8.484], [8.638, 8.633, 9.863], [4.326, 8.634, 9.865], [4.33, 4.331, 9.878], [8.637, 4.33, 9.878], [4.309, 12.971, 10.018], [0.006, 12.971, 10.018], [8.55, 6.488, 11.441], [4.407, 6.488, 11.443], [4.306, 10.712, 11.501], [8.651, 10.71, 11.5], [0.004, 2.247, 11.519], [4.309, 2.248, 11.519], [2.154, 6.485, 12.74], [2.156, 3.441, 13.428], [2.154, 9.563, 13.433], [6.48, 9.788, 13.488], [6.48, 3.204, 13.496], [4.318, 10.985, 15.142], [8.64, 10.986, 15.142], [4.355, 4.454, 15.154], [8.606, 4.453, 15.157], [8.607, 8.587, 15.252], [4.35, 8.587, 15.249], [4.323, 2.058, 15.259], [8.636, 2.057, 15.254], [6.48, 6.545, 15.504], [2.155, 0.063, 15.547], [2.155, 6.554, 15.569], [6.479, 0.061, 15.589], [6.48, 9.788, 17.208], [6.481, 3.291, 17.206], [2.157, 9.786, 17.181], [2.158, 3.3, 17.176], [8.646, 11.907, 17.34], [8.627, 5.426, 17.329], [4.309, 11.908, 17.338], [4.331, 5.425, 17.325], [8.651, 1.304, 17.594], [8.637, 7.8, 17.591], [4.317, 1.306, 17.599], [4.331, 7.799, 17.585], [6.477, 12.907, 19.207], [6.478, 6.413, 19.183], [2.158, 12.911, 19.202], [2.158, 6.406, 19.185], [8.648, 10.389, 19.21], [8.648, 3.886, 19.199], [4.316, 10.392, 19.21], [4.321, 3.898, 19.202], [8.645, 1.326, 20.745], [8.644, 7.805, 20.72], [4.319, 1.324, 20.781], [4.32, 7.813, 20.691], [8.643, 11.912, 21.114], [8.641, 5.416, 21.089], [4.315, 11.912, 21.114], [4.32, 5.417, 21.106], [6.476, 3.324, 21.202], [6.482, 9.818, 21.181], [2.163, 3.325, 21.205], [2.152, 9.816, 21.182], [6.49, 0.083, 22.916], [6.478, 6.581, 22.852], [2.148, 0.084, 22.916], [2.16, 6.58, 22.852], [8.644, 2.209, 22.988], [8.64, 8.689, 22.978], [4.32, 2.193, 23.053], [4.314, 8.711, 22.936], [8.651, 4.59, 23.376], [8.644, 11.058, 23.402], [4.326, 4.597, 23.449], [4.319, 11.075, 23.404], [6.527, 3.142, 24.953], [6.454, 9.61, 24.922], [2.126, 3.135, 24.963], [2.17, 9.616, 24.929], [8.642, 0.804, 24.934], [8.649, 7.152, 24.832], [4.322, 0.605, 24.914], [4.317, 7.244, 24.792]]}, "structure_relaxed_in_r2scan": {"lattice_angstrom": [[8.647, 0.0, 0.0], [0.0, 12.971, 0.0], [-4.318, -0.14, 43.8]], "species": ["Si", "Si", "Gd", "Gd", "Si", "Si", "Si", "Si", "Gd", "Gd", "Si", "Si", "Gd", "Gd", "Gd", "Gd", "Zn", "Si", "Si", "Te", "Te", "Gd", "Te", "Te", "Te", "Te", "Zn", "Zn", "Zn", "Zn", "Zn", "Te", "Te", "Te", "Te", "Te", "Te", "Zn", "Zn", "Zn", "Zn", "Zn", "Zn", "Te", "Te", "Te", "Te", "Te", "Te", "Zn", "Zn", "Zn", "Zn", "Zn", "Zn", "Te", "Te", "Te", "Te", "Te", "Te", "Zn", "Zn", "Zn", "Zn", "Zn", "Zn", "Te", "Te", "Te", "Te", "Te", "Te", "Zn", "Zn", "Zn", "Zn", "Zn", "Zn", "Te", "Te", "Te", "Te", "Te", "Te", "Zn", "Zn", "Zn", "Zn", "Zn", "Zn", "Te", "Te", "Te", "Te", "Te", "Te", "Zn", "Zn", "Zn", "Zn", "Zn", "Zn", "Te", "Te", "Te", "Te", "Te", "Te", "Zn", "Zn", "Zn", "Zn", "Zn", "Zn", "Te", "Te", "Te", "Te", "Te", "Te", "Si", "Gd", "Gd", "Gd", "Gd", "Si", "Si", "Si", "Si", "Si", "Si", "Si", "Si", "Gd", "Gd", "Gd", "Gd", "Gd", "Gd", "Gd", "Gd", "Si", "Si", "Si", "Si", "Si", "Si", "Si", "Si", "Gd", "Gd", "Gd", "Gd", "Si", "Si", "Si", "Si", "Si", "Si", "Si", "Si", "Si", "Si", "Si", "Si", "Gd", "Gd", "Gd", "Gd", "Gd", "Gd", "Gd", "Gd", "Si", "Si", "Si", "Si", "Si", "Si", "Si", "Si", "Gd", "Gd", "Gd", "Gd", "Si", "Si", "Si", "Si"], "cartesian_positions_angstrom": [[4.287, 10.976, -17.059], [8.637, 4.599, -17.074], [2.088, 6.621, -17.073], [6.538, 6.616, -17.058], [4.324, 4.625, -17.043], [8.625, 11.037, -17.013], [0.006, 2.299, -16.931], [8.624, 8.698, -16.889], [6.469, 0.127, -16.833], [2.148, 0.125, -16.887], [4.316, 8.61, -16.855], [4.304, 2.244, -16.732], [6.494, 9.785, -15.114], [2.125, 9.725, -15.142], [2.084, 3.597, -15.135], [6.55, 3.515, -15.079], [4.316, 6.232, -14.979], [4.296, 12.094, -14.947], [8.65, 0.996, -14.94], [6.651, 6.615, -13.911], [1.993, 6.614, -13.913], [2.272, 0.259, -13.06], [4.319, 2.598, -13.068], [0.092, 10.806, -12.938], [0.061, 2.656, -12.889], [4.267, 10.413, -12.841], [5.436, 6.504, -11.391], [6.563, 10.774, -11.287], [6.32, 2.356, -11.335], [3.095, 6.248, -11.3], [1.936, 10.601, -10.976], [2.163, 4.133, -10.021], [2.164, 0.028, -9.973], [6.47, 0.075, -10.001], [6.493, 8.586, -9.914], [6.519, 4.464, -9.879], [2.135, 8.38, -9.822], [4.25, 4.304, -8.47], [0.126, 4.378, -8.461], [-0.016, 0.049, -8.408], [4.329, 0.004, -8.397], [4.33, 8.64, -8.366], [8.62, 8.617, -8.337], [4.325, 2.16, -6.877], [4.328, 6.456, -6.863], [4.324, 10.818, -6.877], [0.002, 2.194, -6.886], [-0.006, 6.468, -6.831], [8.641, 10.837, -6.892], [6.486, 10.809, -5.35], [6.486, 2.162, -5.35], [6.486, 6.486, -5.35], [2.162, 10.809, -5.35], [2.162, 2.162, -5.35], [2.162, 6.486, -5.35], [6.486, 12.971, -3.822], [6.486, 4.324, -3.822], [6.486, 8.647, -3.822], [2.162, 12.971, -3.822], [2.162, 4.324, -3.822], [2.162, 8.647, -3.822], [0.0, 8.647, -2.293], [0.0, 0.0, -2.293], [0.0, 4.324, -2.293], [4.324, 8.647, -2.293], [4.324, 0.0, -2.293], [4.324, 4.324, -2.293], [0.0, 10.809, -0.764], [0.0, 2.162, -0.764], [0.0, 6.486, -0.764], [4.324, 10.809, -0.764], [4.324, 2.162, -0.764], [4.324, 6.486, -0.764], [2.162, 6.486, 0.764], [2.162, 10.809, 0.764], [2.162, 2.162, 0.764], [6.486, 6.486, 0.764], [6.486, 10.809, 0.764], [6.486, 2.162, 0.764], [2.162, 8.647, 2.293], [2.162, 12.971, 2.293], [2.162, 4.324, 2.293], [6.486, 8.647, 2.293], [6.486, 12.971, 2.293], [6.486, 4.324, 2.293], [4.324, 4.324, 3.822], [4.324, 8.647, 3.822], [4.324, 0.0, 3.822], [8.647, 4.324, 3.822], [8.647, 8.647, 3.822], [8.647, 0.0, 3.822], [4.324, 6.486, 5.35], [4.324, 10.809, 5.35], [4.324, 2.162, 5.35], [8.647, 6.486, 5.35], [8.647, 10.809, 5.35], [8.647, 2.162, 5.35], [6.485, 2.14, 6.876], [6.485, 6.48, 6.845], [6.485, 10.828, 6.876], [2.162, 2.151, 6.877], [2.162, 6.48, 6.85], [2.162, 10.819, 6.876], [6.482, 8.637, 8.357], [2.159, 8.634, 8.363], [6.483, 4.326, 8.365], [2.16, 4.33, 8.373], [2.159, -0.001, 8.445], [6.482, -0.002, 8.459], [8.642, 8.632, 9.861], [4.321, 8.632, 9.862], [4.323, 4.327, 9.874], [8.642, 4.327, 9.874], [4.312, 12.966, 9.981], [0.005, 12.967, 9.98], [8.555, 6.485, 11.445], [4.407, 6.484, 11.447], [4.31, 10.732, 11.463], [8.651, 10.733, 11.463], [0.003, 2.22, 11.476], [4.312, 2.22, 11.477], [2.156, 6.482, 12.741], [2.156, 3.433, 13.412], [2.155, 9.526, 13.413], [6.481, 9.777, 13.488], [6.481, 3.197, 13.482], [4.32, 10.956, 15.178], [8.64, 10.954, 15.184], [4.348, 4.432, 15.18], [8.614, 4.433, 15.184], [8.612, 8.562, 15.249], [4.347, 8.564, 15.249], [4.321, 2.044, 15.259], [8.64, 2.046, 15.259], [6.479, 6.545, 15.528], [2.155, 0.058, 15.554], [2.155, 6.548, 15.584], [6.481, 0.056, 15.594], [6.478, 9.804, 17.208], [6.479, 3.305, 17.208], [2.157, 9.796, 17.178], [2.157, 3.315, 17.183], [8.651, 11.926, 17.344], [8.625, 5.424, 17.337], [4.31, 11.925, 17.337], [4.334, 5.431, 17.327], [8.646, 1.305, 17.585], [8.625, 7.784, 17.569], [4.312, 1.304, 17.585], [4.333, 7.788, 17.572], [6.477, 12.883, 19.225], [6.476, 6.388, 19.201], [2.159, 12.884, 19.218], [2.159, 6.385, 19.193], [8.643, 10.451, 19.224], [8.636, 3.937, 19.222], [4.314, 10.459, 19.224], [4.322, 3.967, 19.216], [8.643, 1.313, 20.783], [8.643, 7.791, 20.768], [4.316, 1.297, 20.828], [4.316, 7.794, 20.744], [8.643, 11.92, 21.134], [8.642, 5.423, 21.116], [4.315, 11.904, 21.15], [4.318, 5.42, 21.133], [6.474, 3.335, 21.24], [6.482, 9.83, 21.222], [2.163, 3.338, 21.234], [2.151, 9.828, 21.217], [6.487, 0.097, 22.924], [6.476, 6.602, 22.856], [2.148, 0.098, 22.921], [2.16, 6.603, 22.853], [8.644, 2.201, 23.021], [8.642, 8.694, 23.005], [4.318, 2.205, 23.068], [4.312, 8.716, 22.97], [8.649, 4.57, 23.369], [8.64, 11.04, 23.375], [4.318, 4.591, 23.43], [4.314, 11.083, 23.424], [6.528, 3.124, 24.979], [6.453, 9.596, 24.952], [2.126, 3.108, 24.998], [2.167, 9.608, 24.963], [8.645, 0.846, 24.982], [8.649, 7.227, 24.876], [4.315, 0.669, 24.945], [4.315, 7.282, 24.842]]}}], "notes_on_the_results": {"known_limit": "Where our DFT code holds a lanthanide's 4f shell in the core, it uses pslibrary's PAW files with an added f projector. That projector was set by agreement with VASP, so a repeat in VASP isn't wholly independent. ", "notes": ["in cell 1 the two interfaces together are rich in the semiconductor's anions, as the search could choose among a face's endings and add atoms; a real contact with fewer to draw on could have another barrier", "in its cell the two crystals have mixed, so the interface isn't abrupt: the barrier there is that of the mixed layer found, and not of the contact's own crystal and face, and the interface energy includes the heat of that reaction, as far as this thin cell and short search let it go", "the search could add or remove atoms at the chemical potentials given, as if from a reservoir, and the interface energy includes what that gained; had the two crystals been their only source, with pure elements left over, the same cells would give 0.68 J/m², or less if those elements reacted in turn", "the calculated gap is 0.2 to 0.4 eV narrower than the measured one"]}, "run_times": ["structure search with the learned potential PET-MAD (190 atoms): 1,255 s on 16 vCPUs (AMD EPYC).", "r²SCAN relaxation in our DFT code (190 atoms): 560 s on 60 vCPUs (Intel Xeon).", "r²SCAN single point in our DFT code (190 atoms): 573 s on 60 vCPUs (AMD EPYC)."]}